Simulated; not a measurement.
{"formula": "La4SnSbSe2", "space_group": "P2/m", "property": "electric field gradients and quadrupole couplings", "method": {"name": "r²SCAN+rVV10", "program": "dft", "known_error": "In our tests on 74 crystals, 83 quadrupole couplings of various elements lay typically 10% from the measured ones, and within 25% four times in five, though small ones can be far off."}, "notes": ["The gradients are for atoms at rest. Vzz is the tensor's principal value of largest size. A coupling is the size of eQVzz/h, for the isotope's tabulated quadrupole moment Q (Stone, IAEA, INDC(NDS)-0833, 2021). A site's number counts its element's sites in the structure's order.", "Spin–orbit coupling is left out, which can move the gradients at and beside Sn and Sb. In our tests it moved some heavy elements' by next to nothing, and Bi's in Bi₂Se₃ by over half."], "caution": "Some of these results are doubtful; see the notes after them.", "structure": {"cell": {"a": 7.694, "b": 4.502, "c": 7.791, "beta": 109.69}, "sites": [["La", "2m", 0.2565, 0, 0.7543], ["La", "2n", 0.2559, 0.5, 0.2502], ["Sn", "1a", 0, 0, 0], ["Sb", "1f", 0, 0.5, 0.5], ["Se", "1e", 0.5, 0.5, 0], ["Se", "1g", 0.5, 0, 0.5]], "relaxed_in": "r²SCAN+rVV10", "starting_structure": "a calculated one from the Alexandria database"}, "values": {"sites": {"La1": {"Vzz_1e21_V_per_m2": -1.88, "asymmetry": 0.82, "isotope": "139La", "quadrupole_coupling_size_MHz": 9.36, "highest_NQR_line_MHz": 1.86}, "La2": {"Vzz_1e21_V_per_m2": 1.96, "asymmetry": 0.54, "isotope": "139La", "quadrupole_coupling_size_MHz": 9.76, "highest_NQR_line_MHz": 2.03}, "Sn": {"Vzz_1e21_V_per_m2": 0.78, "asymmetry": 0.43}, "Sb": {"Vzz_1e21_V_per_m2": 2.49, "asymmetry": 0.52, "Vzz_axis": "at 53° to its shortest bond (to La)", "isotope": "121Sb", "quadrupole_coupling_size_MHz": 32.6, "highest_NQR_line_MHz": 9.34}, "Se1": {"Vzz_1e21_V_per_m2": -3.11, "asymmetry": 0.02}, "Se2": {"Vzz_1e21_V_per_m2": -3.05, "asymmetry": 0.03}}}, "ground_state": {"method": "r²SCAN+rVV10", "program": "dft", "energy_above_hull_meV_per_atom": 15, "magnetic_order": "none"}, "notes_on_the_results": {"notes": ["By Löwdin's projections, Sb's p orbital along the axis of Vzz holds 1.30 electrons, and the two across it 1.29 each on average. These counts move charge from anions to cations, so they compare only between sites with like neighbours, and to about 0.03 electron. In our tests an imbalance of under 0.2 electron followed the gradient poorly.", "At La1, La2, Sn, Se1 and Se2, a coarser mesh of k-points may change the gradient by up to a quarter, or by 0.04 × 10²¹ V/m² where it is small.", "Where the asymmetry is near 1, Vzz's sign and axis say little."]}, "run_times": {"this_property": ["r²SCAN+rVV10 single point with electric field gradients, 2 runs (8 atoms): 21 s (686 k-points) and 36 s (1,458 k-points) on 16 vCPUs (AMD EPYC).", "r²SCAN+rVV10 single point (8 atoms, 336 k-points): 18 s on 16 vCPUs (AMD EPYC).", "Together these used 20 vCPU-minutes."]}}